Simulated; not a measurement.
{"formula": "K2SnCl4·H2O", "space_group": "Pnma", "property": "elastic stiffness", "method": {"name": "r²SCAN, from the stresses under strains of about 1% with the atoms relaxed, at 0 K", "program": "dft", "known_error": "In our tests of r²SCAN on semiconductors and insulators without moments, the bulk modulus was typically 6% from the measured one (167 crystals), and the shear modulus 4%, mostly too high (57)."}, "notes": ["The constants are the independent ones, in Voigt's notation, with x along a and y in the plane of a and b.", "The first three moduli are a polycrystal's, as Hill's means of Reuss's and Voigt's bounds, and they give the sound speeds and the Debye temperature. The hydrostatic bulk modulus is a single crystal's, in the limit of zero pressure. The minimum conductivity is Cahill's estimate of what vibrations alone would carry in the same solid fully disordered, at high temperature, and isn't the crystal's.", "An elastically stable crystal can still have unstable vibrations.", "The values leave out spin–orbit coupling.", "The remaining notes are on the crystal's structure and ground state.", "The gap in r²SCAN is typically 20 to 30% too narrow, by our tests."], "structure": {"cell": {"a": 11.996, "b": 9.142, "c": 8.309}, "sites": [["K", "8d", 0.1856, 0.0189, 0.1411], ["Sn", "4c", 0.012, 0.25, 0.4923], ["O", "4c", 0.0434, 0.25, 0.0568], ["H", "4c", 0.0482, 0.25, 0.9405], ["H", "4c", 0.4639, 0.25, 0.4201], ["Cl", "4c", 0.27, 0.25, 0.4088], ["Cl", "4c", 0.3068, 0.25, 0.9024], ["Cl", "8d", 0.0564, 0.0544, 0.7062]], "relaxed_in": "r²SCAN", "starting_structure": "a measured one from the Crystallography Open Database"}, "values": {"bulk_modulus_GPa": 13.6, "shear_modulus_GPa": 7.9, "young_modulus_GPa": 19.9, "poisson_ratio": 0.26, "elastically_stable": true, "elastic_constants_GPa": {"C11": 34.1, "C12": 10.9, "C13": 4.1, "C22": 31.3, "C23": 11.3, "C33": 15.8, "C44": 8.0, "C55": 6.4, "C66": 9.1}, "density_g_per_cm3": 2.6, "hydrostatic_bulk_modulus_GPa": 12.4, "bulk_modulus_bounds_GPa": [12.4, 14.9], "shear_modulus_bounds_GPa": [7.5, 8.4], "universal_anisotropy_index": 0.81, "bulk_over_shear_modulus": 1.72, "young_moduli_along_x_y_z_GPa": [30.3, 21.3, 11.7], "linear_compressibilities_along_x_y_z_per_TPa": [21.2, 4.99, 54.2], "longitudinal_sound_speed_km_per_s": 3.05, "transverse_sound_speed_km_per_s": 1.74, "mean_sound_speed_km_per_s": 1.94, "debye_temperature_K": 203, "minimum_lattice_thermal_conductivity_W_per_m_K": 0.45}, "ground_state": {"method": "r²SCAN", "program": "dft", "energy_above_hull_meV_per_atom": 0, "magnetic_order": "none"}, "run_times": {"this_property": ["r²SCAN relaxation in a fixed cell for the elastic constants, 7 runs (40 atoms, 24 k-points): from 40 s (6 steps) to 65 s (8 steps) on 16 vCPUs (AMD EPYC), summing to 5.8 min."]}}